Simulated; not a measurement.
{"formula": "LiVIrGa", "space_group": "F-43m", "property": "orbital make-up of the electronic states", "method": {"name": "r²SCAN, with Löwdin's projections of the states", "program": "our DFT code", "known_error": "In our tests on 61 crystals, our DFT code and VASP agreed within 0.05 eV on a centre and 1 point on a share nine times in ten, but another choice of orbitals often changes a share by 10 to 60% of itself, and typically moves a centre by 0.1 eV, or by 0.3 for an early metal's d and 0.7 for a metal's p."}, "notes": ["Our DFT code projects the states on free atoms' orbitals, made orthogonal by Löwdin's method, and our own script averages over energy, so counts and shares are approximate.", "A shell's centre is the mean energy of the middle 80% of its filled states, over all its element's atoms, and its marks are the means around their 10% and 90% points. Its count includes its share of the bonds, so a formally empty shell has one too.", "Energies are from the valence-band top, and states are counted down to −12 eV, or −17 for V 3d, Ga 4s and Ga 4p. A shell may have gaps between its marks, so its centre is a mean and needn't be a level. Weight in a distant band can pull a mark far out, and the centre too.", "The shares of the highest filled and the lowest empty state are means over any states that are degenerate with them. Those within 0.3 eV can differ, since a flatter band nearby can outweigh that state.", "The rest of the states lies in shells that aren't named, such as most elements' outer s, or in no orbital, as between the atoms. Most metals' empty p shells aren't projected on, so their neighbours' counts and shares take in part of that weight.", "These states are calculated without spin–orbit coupling, which would split Ir 5d.", "The remaining notes are on the crystal's structure and ground state.", "In an intermetallic compound, boride, carbide or silicide of a transition metal, the gap in r²SCAN can be too wide as well as too narrow."], "structure": {"cell": {"a": 5.944}, "sites": [["Li", "4a", 0, 0, 0], ["V", "4c", 0.25, 0.25, 0.25], ["Ir", "4b", 0.5, 0.5, 0.5], ["Ga", "4d", 0.75, 0.75, 0.75]], "relaxed_in": "r²SCAN", "starting_structure": "a calculated one from the Open Quantum Materials Database"}, "values": {"filled_shells": {"V 3d": {"electrons_per_atom": 3.9, "centre_eV": -1.86, "lower_mark_eV": -4.5, "upper_mark_eV": -0.5}, "Ir 5d": {"electrons_per_atom": 8.0, "centre_eV": -3.39, "lower_mark_eV": -4.8, "upper_mark_eV": -1.9}, "Ga 4s": {"electrons_per_atom": 1.2, "centre_eV": -7.36, "lower_mark_eV": -8.9, "upper_mark_eV": -3.0}, "Ga 4p": {"electrons_per_atom": 2.8, "centre_eV": -3.2, "lower_mark_eV": -5.5, "upper_mark_eV": -0.6}}, "shares_within_0.3_eV_of_the_valence_band_top_percent": {"V 3d": 44, "Ga 4p": 27, "Ir 5d": 23, "the rest": 7}, "shares_within_0.3_eV_of_the_conduction_band_bottom_percent": {"V 3d": 87, "Ga 4p": 5, "Ir 5d": 4, "Ga 4s": 1, "the rest": 4}, "shares_of_the_highest_filled_state_percent": {"Ga 4p": 52, "V 3d": 21, "Ir 5d": 20, "the rest": 7}, "shares_of_the_lowest_empty_state_percent": {"V 3d": 98, "the rest": 2}}, "ground_state": {"method": "r²SCAN", "program": "our DFT code", "energy_above_hull_meV_per_atom": 0, "magnetic_order": "none"}, "run_times": {"this_property": ["Our DFT code, r²SCAN single point with density of states (4 atoms, 9×9×9 k-mesh, 16×16×16 k-mesh for the density of states): 25 s on 4 vCPUs (Intel Xeon)."]}}